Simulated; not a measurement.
{"formula": "Fe10OF19", "space_group": "Amm2", "property": "electric field gradients and quadrupole couplings", "method": {"name": "r²SCAN+U (U = 2.5 eV on Fe)", "program": "dft", "known_error": "In our tests on 74 crystals, none a known magnet or with a U, 83 quadrupole couplings lay typically 10% from the measured ones, but small ones can be far off, and in four salts with nearly degenerate d orbitals Fe's Mössbauer splittings were mostly 1.6 to 3 times too large."}, "notes": ["The gradients are for atoms at rest. Vzz is the tensor's principal value of largest size. A coupling is the size of eQVzz/h, for the isotope's tabulated quadrupole moment Q (Stone, IAEA, INDC(NDS)-0833, 2021). A site's number counts its element's sites in the structure's order.", "The gradients are those of the magnetic state, whose order, uneven filling of the orbitals or slight distortion can give a site a gradient or an asymmetry that the structure's symmetry forbids. Where it makes a site's atoms differ, the largest is given. An NQR line leaves out the hyperfine field of that order, which would split it.", "The remaining notes are on the crystal's structure and ground state.", "In our tests on five chlorides and bromides, the gap in r²SCAN with a U was up to 1.5 eV too narrow. We have tested no fluoride, whose gap may be several eV too narrow.", "r²SCAN+U can choose the wrong magnetic order, or give one to a crystal that really has none."], "caution": "Some of these results are doubtful; see the notes after them.", "structure": {"cell": {"a": 3.253, "b": 6.693, "c": 33.291}, "sites": [["Fe", "2a", 0, 0, 0], ["Fe", "2a", 0, 0, 0.1952], ["Fe", "2a", 0, 0, 0.3966], ["Fe", "2a", 0, 0, 0.5975], ["Fe", "2a", 0, 0, 0.798], ["Fe", "2b", 0.5, 0, 0.0895], ["Fe", "2b", 0.5, 0, 0.2961], ["Fe", "2b", 0.5, 0, 0.4967], ["Fe", "2b", 0.5, 0, 0.6976], ["Fe", "2b", 0.5, 0, 0.8989], ["O", "2a", 0, 0, 0.0587], ["F", "2a", 0, 0, 0.1346], ["F", "2a", 0, 0, 0.2553], ["F", "2a", 0, 0, 0.3365], ["F", "2a", 0, 0, 0.4566], ["F", "2a", 0, 0, 0.5383], ["F", "2a", 0, 0, 0.6569], ["F", "2a", 0, 0, 0.7376], ["F", "2a", 0, 0, 0.8578], ["F", "2a", 0, 0, 0.9392], ["F", "4e", 0.5, 0.201, 0.1957], ["F", "4e", 0.5, 0.2013, 0.397], ["F", "4e", 0.5, 0.2014, 0.7967], ["F", "4e", 0.5, 0.204, 0.997], ["F", "4e", 0.5, 0.2068, 0.5988]], "relaxed_in": "r²SCAN+U (U = 2.5 eV on Fe)", "starting_structure": "a calculated one from the Materials Project"}, "values": {"sites": {"Fe1": {"Vzz_1e21_V_per_m2": 14.3, "asymmetry": 0.23}, "Fe2": {"Vzz_1e21_V_per_m2": 17.4, "asymmetry": 0.21}, "Fe3": {"Vzz_1e21_V_per_m2": 17.0, "asymmetry": 0.21}, "Fe4": {"Vzz_1e21_V_per_m2": 15.1, "asymmetry": 0.17}, "Fe5": {"Vzz_1e21_V_per_m2": 17.0, "asymmetry": 0.21}, "Fe6": {"Vzz_1e21_V_per_m2": -8.6, "asymmetry": 0.54}, "Fe7": {"Vzz_1e21_V_per_m2": 16.9, "asymmetry": 0.21}, "Fe8": {"Vzz_1e21_V_per_m2": 15.8, "asymmetry": 0.21}, "Fe9": {"Vzz_1e21_V_per_m2": 17.1, "asymmetry": 0.22}, "Fe10": {"Vzz_1e21_V_per_m2": 17.0, "asymmetry": 0.21}, "O": {"Vzz_1e21_V_per_m2": -4.55, "asymmetry": 0.47, "Vzz_axis": "along b", "isotope": "17O", "quadrupole_coupling_size_MHz": 2.82, "highest_NQR_line_MHz": 0.812}, "F1": {"Vzz_1e21_V_per_m2": -7.42, "asymmetry": 0.28}, "F2": {"Vzz_1e21_V_per_m2": -6.05, "asymmetry": 0.63}, "F3": {"Vzz_1e21_V_per_m2": -6.06, "asymmetry": 0.59}, "F4": {"Vzz_1e21_V_per_m2": -6.18, "asymmetry": 0.58}, "F5": {"Vzz_1e21_V_per_m2": -6.27, "asymmetry": 0.72}, "F6": {"Vzz_1e21_V_per_m2": -6.16, "asymmetry": 0.65}, "F7": {"Vzz_1e21_V_per_m2": -5.98, "asymmetry": 0.53}, "F8": {"Vzz_1e21_V_per_m2": -6.08, "asymmetry": 0.68}, "F9": {"Vzz_1e21_V_per_m2": -6.0, "asymmetry": 0.56}, "F10": {"Vzz_1e21_V_per_m2": -6.11, "asymmetry": 0.57}, "F11": {"Vzz_1e21_V_per_m2": -6.04, "asymmetry": 0.59}, "F12": {"Vzz_1e21_V_per_m2": -6.04, "asymmetry": 0.6}, "F13": {"Vzz_1e21_V_per_m2": -5.95, "asymmetry": 0.71}, "F14": {"Vzz_1e21_V_per_m2": 6.63, "asymmetry": 0.96}}}, "ground_state": {"method": "r²SCAN+U", "program": "dft", "energy_above_hull_meV_per_atom": 10, "magnetic_order": "ferrimagnetic"}, "notes_on_the_results": {"notes": ["By Löwdin's projections, O's p orbital along the axis of Vzz holds 1.80 electrons, and the two across it 1.70 each on average. These counts move charge from anions to cations, so they compare only between sites with like neighbours, and to about 0.03 electron. In our tests an imbalance of under 0.2 electron followed the gradient poorly.", "Where the asymmetry is near 1, Vzz's sign and axis say little.", "The remaining notes are on the crystal's structure and ground state.", "The electrons with a U may settle in several states, and this is the lowest that a search found in this cell."]}, "run_times": {"this_property": ["r²SCAN+U single point with electric field gradients (30 atoms, 120 k-points, spin-polarised): 1.7 min on 16 vCPUs (AMD EPYC).", "r²SCAN+U single point (30 atoms, 120 k-points, spin-polarised): 1.8 min on 16 vCPUs (AMD EPYC).", "Together these used 56 vCPU-minutes."]}}